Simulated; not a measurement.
{"step": "SiHCl3* → SiCl3* + H*", "covered_by": "CH3*, 12 in the cell, or 8.8 a nm²", "face": "C54-TiSi₂(111)", "about": "Part of a network of reactions for the thermal atomic layer deposition of TiSi2 on itself. The slab was cut from the crystal at rev-vdW-DF2's lattice (a = 4.805, b = 8.267, c = 8.541 Å), and is 6.9 Å thick, with its lowest 42% of atoms held and Si outermost. In rev-vdW-DF2 it had the lowest surface energy of 26 endings of 9 low-index faces that aren't polar, each in its smallest cell, at chemical potentials midway between those of the film's equilibria with its two neighbouring solids. In rev-vdW-DF2's tests of this slab with Cl, CO and an adatom, a finer k-mesh than the energies' moved an energy of adsorption by up to 0.01 eV (1.1%), a wider cell (where the site was the same) by 0.006 eV (0.5%), and more held layers by 0.04 eV (3.5%), where the percentages are of those energies' mean size. The film is taken to be this form of the crystal, though it may grow in another, or be amorphous.", "method": "Plane-wave PAW DFT in our DFT code. rev-vdW-DF2 made the structures and vibrations, from starts that learned potentials proposed, and r²SCAN+rVV10, optB88-vdW and RPBE are single points on those structures. optB88-vdW is close kin to rev-vdW-DF2, so their agreement shows little. RPBE has no dispersion, so it binds large fragments too weakly, to the slab and to each other. A star marks what is adsorbed. Energies are electronic, with no zero-point energy unless they say so. PET-MAD ran with D3 dispersion. The slab is Ti24Si48, with its lowest 30 atoms held, in a cell of 1.36 nm² by 25 Å, with a dipole correction. Its k-mesh is 2×2 shifted for structures and 3×3 for energies, which are extrapolated from a Gaussian smearing of 0.2 eV. Each energy had a search for lower electronic states. rev-vdW-DF2's also tested for a magnet, and the other methods have spin only where it found one. In a bond or a structure the slab's atoms are marked (s) and the layer's (l), and z is from the slab's highest atom under the layer alone. Atoms count as bonded within 1.22 times the sum of their covalent radii plus 0.1 Å, and hollows of different stacking aren't told apart. Wavenumbers are with the slab held still, so by the reduced mass the stretch of a bond to one of its atoms is too low, by up to about half where that atom is much the lighter. The layer is held still too, so the stretch of a heavy atom's bond to one of its light atoms can be several times too low. The layer's copies are spectators, and whatever the equation names is added to them. Every structure has that same count, which stay whole on the slab but are arranged anew, and its energy is taken against the layer alone, as its own search arranged it, which needn't be the lowest way. What is added can squeeze the spectators into the rest of a small cell, which can cost more than on a wide face at this coverage. Only a metal atom that is added, bare or in a complex, may bond to spectators, and not if one of its ligands is their like. Any other bond to one counts as another species, and so as another step. Whether such a layer would form, or last at a process's temperature, isn't tested here. Each reactant and product is at its lowest found, in a cell of its own with the whole layer. But SiHCl3* was sought by landing the free molecule, so a lower form may lie behind a barrier. A path may pass through such a form, and the values still count from the given one.", "the_layer_alone_in_rev-vdW-DF2": {"copies_by_their_bonds": {"C to 1 Si": 8, "C to 1 Si and 1 Ti; H to 1 Ti": 4}, "it_rebuilds_the_face": "It moves atoms of the slab by up to about 1.4 Å."}, "search": "The learned potential PET-MAD began 18 scans and 40 guesses with the bonds half made, tried tops in 112 further arrangements of the spectators, and refined the lowest. DFT tried 3 of its lowest paths, and a lower one may exist. Moves between sites, of the spectators too, are taken to be faster than the step.", "known_errors": ["Against 15 barriers of small molecules on Ru, Rh, Ir and NiAl, derived from measurements (three are those of functionals that match molecular beams, one of them RPBE), the mean absolute error was 0.41 eV (46% of the mean size) in rev-vdW-DF2, 0.50 (55%) in r²SCAN+rVV10, 0.35 (39%) in optB88-vdW and 0.16 (18%) in RPBE. On average rev-vdW-DF2 put the 7 from the gas 0.56 eV (77%) too low, the 5 splittings on the surface 0.29 eV (31%) too low and the 3 recombinations 0.28 eV (22%) too high. In rev-vdW-DF2, 29 differences between them of over 0.2 eV (0.87 on average) were 58% off, and 86% had the right sign. So rev-vdW-DF2 missed our pass mark (0.2 eV and 25%, with differences under 50% off and 85% right in sign). RPBE met it. Trends between faces are barely tested. No measured case had a halogen, a precursor or a large ligand, or was on Mo or a silicide.", "That check is of clean faces. Among spectators only two values were checked, water's binding among O on Ru and CO's barrier to burning among O on Rh (with 0.44 of a layer, against the measured 0.5), and the mean absolute error was 0.18 eV (20% of the mean size) in rev-vdW-DF2, 0.33 (37%) in r²SCAN+rVV10, 0.18 (21%) in optB88-vdW and 0.27 (30%) in RPBE. These are too few for a pass.", "A lower arrangement may exist. A fragment that is no step's reactant has seldom had such a start.", "Of 161 random states and tops on covered faces, a search twice as long from another seed found one lower by over 0.1 eV for 29 (18%), by 1.12 eV at most, and only a higher one for 25. It found one for 1 of the 2 that had none.", "In 14 random cases with no spin in the narrower cells, VASP's r²SCAN+rVV10 gave the saddles' heights over their two ends within 0.008 eV of this program's on average (1.0% of their mean size), and 0.04 eV at worst."], "outcome": "The top is a saddle that was converged on DFT's forces, with a negative curvature along its mode. DFT relaxations from its two sides gave the structures before and after it. Those could stop at 0.05 eV/Å, so either may be a shelf and no true minimum.", "top_above_the_reactants_eV": {"covered": {"rev-vdW-DF2": 1.58, "r²SCAN+rVV10": 1.8, "optB88-vdW": 1.65, "RPBE": 1.94, "range": "0.36 eV, 21% of their mean size (0.22 eV without RPBE)"}}, "top_above_the_free_molecule_eV": {"covered": {"rev-vdW-DF2": 1.21, "r²SCAN+rVV10": 1.4, "optB88-vdW": 1.14, "RPBE": 2.21, "range": "1.07 eV, 72% of their mean size (0.26 eV without RPBE)", "signs": "agree"}}, "rates": {"about": "By transition-state theory, at kT/h over the highest in free energy of the top and the two sides, with no tunnelling, diffusion or count of equivalent paths. Where two fragments meet, a constant is per site, and is to be multiplied by both coverages. The adsorbate's atoms vibrate harmonically on a rigid slab, with imaginary modes and those under 50 cm⁻¹ raised to that, which understates the entropy of what is loosely bound. They leave out the layer's own vibrations and the entropy of its arrangements. The products apart have no energy here, so no rise to them is counted.", "°C": [200, 300, 400], "forward": {"rev-vdW-DF2_zero_point_change_to_the_top_eV": -0.11, "rev-vdW-DF2_prefactor_over_the_top_at_300_°C_per_s": "3.9e+12", "log10_rate_constant_per_s": {"rev-vdW-DF2": [-3.1, -0.3, 1.6], "r²SCAN+rVV10": [-5.5, -2.3, 0.0], "optB88-vdW": [-3.8, -0.9, 1.2], "RPBE": [-6.9, -3.4, -1.0], "range": [3.8, 3.1, 2.6], "range_without_RPBE": [2.4, 2.0, 1.6]}}, "from_the_gas": {"about": "Of an ideal gas that is trapped at every collision, and then either leaves or takes this step, on 15 sites a nm². It assumes a free way to where the path begins, which may be a ready hole in the layer, so the real chance may be orders of magnitude lower.", "collisions_per_site_and_s_at_10_Pa": [6900.0, 6300.0, 5800.0], "log10_chance_per_collision_if_the_way_in_is_free": {"rev-vdW-DF2": [-15.8, -13.5, -11.8], "r²SCAN+rVV10": [-17.8, -15.2, -13.2], "optB88-vdW": [-15.1, -12.9, -11.3], "RPBE": [-26.4, -22.3, -19.3], "range": [11.3, 9.4, 8.0], "range_without_RPBE": [2.7, 2.3, 1.9]}}}, "in_rev-vdW-DF2": {"apart": {"SiHCl3*": "it lies clear of the slab"}, "along_the_path": {"before": {"eV_against_the_top_on_the_structures_mesh": -1.22, "parting_Si2–H3_Å": 1.48, "bonded": "it lies clear of the slab"}, "top": {"eV_against_the_top_on_the_structures_mesh": 0.0, "parting_Si2–H3_Å": 2.28, "bonded": "H to 1 Si"}, "after": {"eV_against_the_top_on_the_structures_mesh": -0.32, "parting_Si2–H3_Å": 4.02, "bonded": "H to 1 Si and 1 Ti"}}, "at_the_top": {"bonds_to_the_slab_Å": {"H3–Si(s)": [1.66]}, "own_bonds_Å": {"Cl1–Si2": 2.14, "Si2–Cl4": 2.13, "Si2–Cl5": 2.13}, "bader_charge_e": -0.81, "bader_charges_e": {"Cl1": -0.73, "Si2": 1.82, "H3": -0.46, "Cl4": -0.72, "Cl5": -0.72}, "work_function_eV": {"the_layer_alone": 3.79, "with_it": 5.07}, "wavenumbers_cm-1": "541i 32 34 58 72 86 92 152 166 221 405 453 458 817 1332", "to_the_nearest_spectators_Å": ["Si2–H(l) 2.74", "Si2–H(l) 2.82", "Cl4–H(l) 2.94"], "structure_Å": "Cl1 0.00 0.00 3.69; Si2 0.66 -1.91 2.99; H3 1.00 -1.75 0.74; Cl4 -0.76 -3.32 3.71; Cl5 2.28 -2.33 4.31; Si(s) 2.25 -0.99 -0.06; H(l) 3.20 -1.14 2.26; H(l) 2.48 -3.62 1.66; H(l) -2.44 -4.49 1.59"}}, "notes": ["The clean face's top is no saddle.", "Where a top lies below the reactants or the products, the barrier is only the rise to the higher of those.", "In RPBE the reactant lies above the free molecule at this structure, so barriers and rates from that state mean little there."], "doubts": ["Some of these results are doubtful; see the notes after them."], "notes_on_the_results": {"doubts": ["SiHCl3*, with the layer, moves an atom of the slab by about 1.44 Å, so it doesn't simply lie on the face as that was cut.", "SiHCl3* on the clean face has a pose 0.34 eV lower in rev-vdW-DF2 that counts as broken, though its Si–H distance is only 2.05 Å, so its energy depends on where a bond is taken to end.", "In rev-vdW-DF2 3 of 5 starts of SiHCl3* on the clean face didn't stay as they were. The lowest of those became SiCl3* + H*, 0.34 eV below the given state, which may be short-lived.", "The top, with the layer, moves an atom of the slab by about 1.36 Å, so it doesn't simply lie on the face as that was cut.", "Past the top one product has yet to bond to the surface. DFT didn't follow the rest of the way, so the barrier may be too low."]}, "run_times": ["a search for a fragment's layers with the learned potential PET-MAD (168 atoms): 6,295 s on 16 vCPUs (AMD EPYC).", "anneals by molecular dynamics, and relaxations with a learned potential, and not DFT (120 atoms): 109 s on one shared H100.", "relaxations with a learned potential, and not DFT (120 atoms): 1 s on one shared H100.", "rev-vdW-DF2 relaxation of a slab in our DFT code, 5 runs (120 atoms): 94 to 318 s each on 16 vCPUs (AMD EPYC, Intel Xeon).", "rev-vdW-DF2 single point on a slab in our DFT code, with a search for lower electronic states, 4 runs (120 to 125 atoms): 26 to 712 s each on 16 vCPUs (AMD EPYC, Intel Xeon).", "a search for a fragment's poses with the learned potential PET-MAD (77 atoms): 491 s on 16 vCPUs (AMD EPYC).", "a search for a step's saddles with the learned potential PET-MAD, 2 runs (77 to 125 atoms): 1,302 to 2,281 s each on 16 vCPUs (AMD EPYC, Intel Xeon).", "a search for a fragment's poses among spectators with the learned potential PET-MAD (125 atoms): 2,322 s on 16 vCPUs (Intel Xeon).", "rev-vdW-DF2 search for a saddle and its ends in our DFT code, with the learned potential PET-MAD choosing the steps (125 atoms): 1,532 s on 16 vCPUs (AMD EPYC).", "r²SCAN+rVV10 single point on a slab in our DFT code, with a search for lower electronic states, 2 runs (120 to 125 atoms): 118 to 132 s each on 16 vCPUs (AMD EPYC).", "optB88-vdW single point on a slab in our DFT code, with a search for lower electronic states, 2 runs (120 to 125 atoms): 38 to 56 s each on 16 vCPUs (AMD EPYC).", "RPBE single point on a slab in our DFT code, with a search for lower electronic states, 2 runs (120 to 125 atoms): 50 to 127 s each on 16 vCPUs (Intel Xeon).", "rev-vdW-DF2 force constants of an adsorbate by finite differences in our DFT code (125 atoms): 416 s on 16 vCPUs (AMD EPYC)."]}